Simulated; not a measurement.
{"formula": "Y4Ru2Pd", "space_group": "R-3m", "property": "electric field gradients and quadrupole couplings", "method": {"name": "r²SCAN", "program": "our DFT code", "known_error": "In our tests on 74 crystals, 83 quadrupole couplings of various elements lay typically 10% from the measured ones, and within 25% four times in five, though small ones can be far off."}, "notes": ["The gradients are for atoms at rest. Vzz is the tensor's principal value of largest size. A coupling is the size of eQVzz/h, for the isotope's tabulated quadrupole moment Q (Stone, IAEA, INDC(NDS)-0833, 2021). A site's number counts its element's sites in the structure's order.", "The gradient at Pd is what is left of large parts that cancel. In our repeats of gradients over 0.3 × 10²¹ V/m² that passed our other checks, our DFT code's and VASP's sizes differed by over a quarter at 3 of 36 sites of Pd and 12 of 55 of Pt."], "caution": "Some of these results are doubtful; see the notes after them.", "values": {"sites": {"Y1": {"Vzz_1e21_V_per_m2": -3.91, "asymmetry": 0.0}, "Y2": {"Vzz_1e21_V_per_m2": 3.11, "asymmetry": 0.0}, "Ru": {"Vzz_1e21_V_per_m2": -0.13, "asymmetry": 0.0, "isotope": "101Ru", "quadrupole_coupling_size_MHz": 1.44, "highest_NQR_line_MHz": 0.433}, "Pd": {"Vzz_1e21_V_per_m2": 0.32, "asymmetry": 0.0, "Vzz_axis": "along c (towards a neighbouring Y)", "isotope": "105Pd", "quadrupole_coupling_size_MHz": 5.11, "highest_NQR_line_MHz": 1.53}}}, "structure": {"cell": {"a": 4.822, "c": 23.515}, "sites": [["Y", "6c", 0, 0, 0.1275], ["Y", "6c", 0, 0, 0.3781], ["Ru", "6c", 0, 0, 0.2519], ["Pd", "3a", 0, 0, 0]], "relaxed_in": "r²SCAN", "starting_structure": "a calculated one from the Alexandria database"}, "ground_state": {"method": "r²SCAN", "program": "our DFT code", "energy_above_hull_meV_per_atom": 61, "magnetic_order": "none"}, "notes_on_the_results": {"notes": ["At Pd, a coarser mesh of k-points changes the gradient by 7%.", "By Löwdin's projections, Pd's d orbitals hold 9.31 electrons, and dxy + dx²−y² − (dxz + dyz)/2 − dz² is 0.00, with z along the axis of Vzz. These counts move charge from anions to cations, so they compare only between sites with like neighbours, and to about 0.03 electron. A positive imbalance makes Vzz more positive, but uneven p orbitals, which aren't counted, often outweigh it.", "At Y1, Y2 and Ru, a coarser mesh of k-points may change the gradient by up to a quarter, or by 0.04 × 10²¹ V/m² where it is small."]}, "run_times": {"this_property": ["Our DFT code, r²SCAN single point with electric field gradients (7 atoms, 2,916 k-points): 14 s on 16 vCPUs (AMD EPYC).", "Our DFT code, r²SCAN single point with electric field gradients (7 atoms, 1,323 k-points): 24 s on 4 vCPUs (AMD EPYC).", "Our DFT code, r²SCAN single point (7 atoms, 500 k-points): 16 s on 4 vCPUs (AMD EPYC).", "Together these used 6.4 vCPU-minutes."]}}